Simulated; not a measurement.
{"material": "amorphous SiO₂/largely crystalline HfO₂ with an oxide layer of 50% Li and 50% Lu", "family": "dipole layers between amorphous silica and largely crystalline hafnia", "design": {"dopant": "Li", "codopant": "Lu", "share": 50}, "added_cations_1e14_per_cm2": {"Li": 3.63, "Lu": 3.63}, "method": "Learned potentials made this structure. NEP89 quenched the two films, and PET-MAD relaxed them, and then, with every mass set to 25 u, melted the middle of the stack at 5000 K, held it at 3200 K for 4.5 ps, cooled it to 1400 K in 9 ps and then to 100 K, and relaxed it. r²SCAN at 500 eV (PAW, Γ point, dipole correction) then relaxed it for up to 12 steps, towards 0.12 eV/Å. Atoms tagged 0 stayed where the potentials put them, and those tagged 2 moved as one body. The undoped stacks' and crystalline oxides' values were calculated beforehand in the DFT code, with the same PAW files. A threshold shift is the vacuum step of a blank, which is the same stack with a layer of HfO₂, less this stack's.", "check_against_measurements": "This method missed its check: for six elements, differences between mean shifts were 0.32 V off, where 0.25 was allowed and predicting no change gives 0.44. That supports a large change's direction, and not its size. The other quantities are unchecked. No measured shift was compared for Li. No measured shift was compared for Lu.", "limits": "There is no silicon channel, gate metal or fixed charge, and the layer was put at the interface by hand. The potentials have no explicit long-range electrostatics. PET-MAD's energies favour large dipoles more than r²SCAN's do, so it probably exaggerates differences between layers. The slab's free faces can set its gap. The melt's height is fixed by an assumed volume for each oxide, which the added thickness mostly repeats.", "note": "This is one small glass. Its step scatters from glass to glass by 0.6 to 1.2 V, depending on the layer, so only the mean of many is a prediction. A state's shares are as the DFT code divides it among the atoms, and another division would give other shares.", "zero_of_the_shifts": "The blank only adds HfO₂ to HfO₂, which should shift nothing, yet its vacuum step lies 0.26 ± 0.05 V from that of the stack with no layer, for an unknown cause. So the zero of these shifts is unsure by about that much, and those from the blank were mostly more negative than the measured ones.", "threshold_shift_of_all_cells_V": {"mean": -0.632, "standard_error": 0.084, "cells": 128, "mean_from_the_stack_with_no_layer": -0.367}, "r2SCAN": {"vacuum_step_hafnia_less_silica_eV": -0.847, "slab_gap_eV": 4.324, "highest_filled_state_shares": {"Si": 0.03, "O": 0.94, "Hf": 0.01, "Li": 0.02, "Lu": 0.01}, "lowest_empty_state_shares": {"Si": 0.01, "O": 0.45, "Hf": 0.51, "Li": 0.0, "Lu": 0.03}, "threshold_shift_V": -0.526, "largest_force_left_eV_per_angstrom": 0.114, "dopants": {"Li": {"effective_coordination_number": 3.4, "oxygen_bond_angstrom": 1.986, "share_of_its_oxygens_on_Si": 0.86, "share_of_its_oxygens_on_Hf": 0.36}, "Lu": {"effective_coordination_number": 5.4, "oxygen_bond_angstrom": 2.208, "share_of_its_oxygens_on_Si": 0.45, "share_of_its_oxygens_on_Hf": 0.7}}, "Si_O_Si_bridges": 41, "oxygens_on_one_Si": 14, "O_O_bonds": 0}, "structure_from_the_learned_potentials": {"cell_angstrom": [10.5, 10.5, 28.0], "elements": "Si Si Si O Si O Si O O O O Si Si Si Si O O Si O Si Si O O Si O Si O O Si O O Si O Si O Si Si O Si Si Si O O O O O O O O Si O O O O Si O O O O O O O O O O O O O O O O O O Hf Hf O O O O O O O O O Hf O O O O O O O O Hf O O O Hf O Hf O O Hf O Hf Hf Hf O O O Hf O O Hf Hf O O Hf O O Hf Hf O O O Hf Hf O O Hf Hf O Hf O O O O Hf Hf O O Hf O O Li Li O Lu O Lu O Lu O O O Lu Li O O Li", "tags": "1011110001110111010111011010011010000100011100000101010010010000010101112111121121112221222121112212112211222222221122221121211112112121121212211111111111111111", "positions_angstrom": [[4.07, 0.522, 11.333], [4.583, 10.281, 6.099], [4.453, 6.196, 10.585], [0.793, 1.172, 10.678], [9.473, 10.434, 13.639], [8.028, 4.005, 10.179], [7.96, 3.932, 8.485], [3.571, 0.845, 5.341], [2.392, 4.998, 7.603], [1.234, 2.969, 12.646], [5.759, 6.758, 9.714], [6.973, 6.482, 13.625], [2.43, 1.911, 5.858], [2.696, 3.724, 15.383], [4.352, 3.081, 10.368], [3.36, 0.49, 9.867], [4.439, 0.126, 7.702], [4.732, 8.443, 12.744], [9.932, 1.533, 7.358], [7.913, 4.206, 11.842], [10.133, 0.059, 10.561], [4.965, 1.928, 11.389], [4.771, 2.489, 8.88], [1.836, 2.022, 11.567], [4.772, 4.58, 10.855], [3.667, 1.329, 8.504], [3.192, 6.31, 9.644], [2.744, 3.464, 5.43], [8.448, 7.494, 6.656], [8.488, 6.922, 14.019], [7.065, 3.1, 12.69], [3.612, 7.319, 6.386], [4.193, 7.102, 11.905], [7.721, 10.218, 5.918], [0.664, 5.128, 5.737], [2.115, 6.365, 8.435], [6.062, 6.389, 8.125], [9.324, 4.449, 12.593], [2.249, 4.91, 5.978], [8.604, 1.15, 8.211], [9.87, 1.815, 5.754], [9.668, 7.057, 16.831], [0.112, 9.204, 9.814], [9.08, 7.2, 10.598], [9.361, 3.34, 5.416], [0.924, 1.578, 5.289], [7.606, 2.42, 8.026], [9.434, 7.773, 7.934], [8.337, 8.736, 5.616], [10.043, 7.69, 9.44], [4.711, 6.505, 7.264], [3.755, 2.033, 16.943], [7.852, 10.403, 7.53], [9.571, 10.249, 12.04], [9.651, 4.77, 6.16], [9.295, 4.494, 7.732], [0.747, 6.602, 9.226], [6.132, 10.405, 5.572], [3.072, 6.178, 5.33], [7.096, 5.668, 12.16], [4.128, 8.732, 5.8], [7.008, 7.414, 7.35], [8.808, 6.131, 5.826], [6.715, 4.896, 8.114], [2.352, 7.602, 7.396], [7.939, 10.115, 14.191], [8.712, 0.802, 5.174], [2.827, 0.881, 12.343], [2.51, 1.845, 7.485], [8.934, 0.787, 9.733], [9.569, 1.51, 14.068], [6.234, 7.881, 13.126], [8.714, 1.664, 22.752], [3.35, 7.085, 18.744], [8.45, 10.449, 18.629], [1.694, 3.902, 18.029], [5.55, 1.094, 15.096], [8.684, 3.414, 20.798], [4.347, 10.084, 16.969], [7.461, 1.833, 18.695], [1.029, 8.65, 22.826], [4.649, 8.684, 19.192], [4.182, 5.241, 19.169], [2.186, 1.733, 19.095], [4.838, 5.152, 21.282], [8.717, 8.656, 22.762], [8.681, 10.403, 20.806], [1.642, 2.396, 15.586], [5.958, 3.405, 20.986], [3.468, 1.656, 22.764], [8.687, 6.914, 20.796], [4.75, 1.516, 19.159], [0.714, 6.908, 20.997], [3.63, 3.33, 18.615], [6.836, 8.156, 15.863], [9.778, 5.235, 18.948], [3.47, 8.647, 22.752], [7.428, 6.905, 22.378], [9.838, 3.477, 16.895], [10.094, 5.16, 21.283], [1.362, 4.804, 15.261], [7.35, 5.548, 17.805], [7.422, 3.409, 22.378], [3.435, 6.885, 20.804], [5.568, 5.288, 16.64], [5.816, 8.774, 17.467], [10.094, 8.655, 21.295], [3.428, 10.409, 20.807], [3.429, 3.396, 20.798], [3.468, 5.143, 22.758], [10.094, 1.657, 21.29], [1.027, 1.658, 22.82], [1.024, 5.158, 22.816], [7.425, 10.407, 22.386], [8.746, 8.434, 15.443], [4.729, 7.006, 17.195], [0.706, 3.407, 21.0], [2.179, 10.403, 22.396], [6.278, 8.653, 22.81], [0.707, 10.405, 21.012], [8.133, 3.562, 18.059], [0.507, 5.25, 17.172], [6.273, 5.156, 22.807], [4.113, 9.154, 14.025], [8.714, 5.164, 22.749], [0.89, 1.972, 17.599], [5.795, 1.645, 17.2], [3.675, 4.555, 16.429], [6.906, 10.471, 17.267], [2.177, 6.899, 22.389], [8.61, 6.972, 18.701], [2.189, 8.814, 18.971], [4.837, 1.657, 21.288], [1.759, 6.753, 17.542], [6.275, 1.662, 22.811], [9.976, 1.375, 18.906], [9.879, 8.606, 19.175], [4.846, 8.651, 21.285], [3.21, 0.036, 18.655], [5.953, 10.406, 21.002], [9.351, 9.785, 16.922], [2.178, 3.403, 22.387], [5.96, 6.902, 20.987], [5.679, 3.624, 17.869], [6.067, 9.597, 14.647], [5.085, 3.468, 13.109], [2.736, 2.954, 10.533], [10.484, 3.439, 14.102], [7.347, 2.862, 16.228], [7.372, 1.838, 14.376], [4.882, 9.666, 11.619], [3.411, 0.801, 15.174], [1.698, 0.135, 17.069], [10.33, 9.306, 14.407], [7.336, 8.517, 18.799], [0.705, 8.746, 17.5], [7.316, 7.129, 10.851], [3.655, 3.13, 14.246], [6.178, 5.574, 14.718], [9.475, 6.433, 12.3]]}, "structure_after_r2SCAN": {"cell_angstrom": [10.5, 10.5, 28.0], "elements": "Si Si Si O Si O Si O O O O Si Si Si Si O O Si O Si Si O O Si O Si O O Si O O Si O Si O Si Si O Si Si Si O O O O O O O O Si O O O O Si O O O O O O O O O O O O O O O O O O Hf Hf O O O O O O O O O Hf O O O O O O O O Hf O O O Hf O Hf O O Hf O Hf Hf Hf O O O Hf O O Hf Hf O O Hf O O Hf Hf O O O Hf Hf O O Hf Hf O Hf O O O O Hf Hf O O Hf O O Li Li O Lu O Lu O Lu O O O Lu Li O O Li", "tags": "1011110001110111010111011010011010000100011100000101010010010000010101112111121121112221222121112212112211222222221122221121211112112121121212211111111111111111", "positions_angstrom": [[4.088, 0.466, 11.269], [4.583, 10.281, 6.099], [4.479, 6.135, 10.553], [0.914, 1.212, 10.49], [9.678, 10.385, 13.49], [8.133, 4.018, 10.113], [7.96, 3.932, 8.485], [3.571, 0.845, 5.341], [2.392, 4.998, 7.603], [1.147, 2.907, 12.539], [5.755, 6.78, 9.697], [7.052, 6.52, 13.427], [2.43, 1.911, 5.858], [2.828, 3.823, 14.98], [4.444, 3.031, 10.405], [3.333, 0.463, 9.833], [4.439, 0.126, 7.702], [4.732, 8.373, 12.632], [9.932, 1.533, 7.358], [7.993, 4.274, 11.731], [10.279, 0.081, 10.419], [5.06, 1.795, 11.314], [4.771, 2.489, 8.88], [1.88, 2.019, 11.507], [4.879, 4.546, 10.823], [3.667, 1.329, 8.504], [3.2, 6.26, 9.637], [2.744, 3.464, 5.43], [8.448, 7.494, 6.656], [8.584, 6.902, 13.777], [7.106, 3.169, 12.498], [3.612, 7.319, 6.386], [4.196, 6.987, 11.906], [7.721, 10.218, 5.918], [0.664, 5.128, 5.737], [2.115, 6.365, 8.435], [6.062, 6.389, 8.125], [9.381, 4.507, 12.503], [2.249, 4.91, 5.978], [8.604, 1.15, 8.211], [9.87, 1.815, 5.754], [9.835, 7.038, 16.483], [0.237, 9.237, 9.648], [9.127, 7.325, 10.589], [9.361, 3.34, 5.416], [0.924, 1.578, 5.289], [7.606, 2.42, 8.026], [9.434, 7.773, 7.934], [8.337, 8.736, 5.616], [10.092, 7.735, 9.406], [4.711, 6.505, 7.264], [3.94, 2.061, 16.556], [7.852, 10.403, 7.53], [9.832, 10.218, 11.908], [9.651, 4.77, 6.16], [9.295, 4.494, 7.732], [0.752, 6.597, 9.228], [6.132, 10.405, 5.572], [3.072, 6.178, 5.33], [7.14, 5.708, 11.975], [4.128, 8.732, 5.8], [7.008, 7.414, 7.35], [8.808, 6.131, 5.826], [6.715, 4.896, 8.114], [2.352, 7.602, 7.396], [8.112, 10.006, 13.905], [8.712, 0.802, 5.174], [2.86, 0.856, 12.309], [2.51, 1.845, 7.485], [8.981, 0.772, 9.716], [9.69, 1.443, 13.954], [6.297, 7.91, 12.919], [8.92, 1.662, 22.36], [3.498, 7.106, 18.376], [8.627, 10.451, 18.262], [1.854, 3.901, 17.692], [5.644, 1.012, 14.716], [8.89, 3.413, 20.405], [4.549, 10.126, 16.653], [7.633, 1.818, 18.301], [1.236, 8.648, 22.433], [4.813, 8.685, 18.831], [4.453, 5.259, 18.704], [2.364, 1.737, 18.707], [5.045, 5.15, 20.889], [8.924, 8.654, 22.369], [8.888, 10.402, 20.413], [1.838, 2.46, 15.241], [6.165, 3.404, 20.593], [3.675, 1.655, 22.372], [8.893, 6.912, 20.404], [4.933, 1.518, 18.768], [0.92, 6.907, 20.604], [3.807, 3.33, 18.209], [6.952, 8.068, 15.547], [9.975, 5.256, 18.598], [3.676, 8.646, 22.36], [7.634, 6.904, 21.986], [9.996, 3.5, 16.472], [10.3, 5.158, 20.891], [1.484, 4.872, 14.931], [7.503, 5.567, 17.44], [7.629, 3.408, 21.986], [3.641, 6.884, 20.412], [5.653, 5.349, 16.398], [5.984, 8.782, 17.143], [10.3, 8.653, 20.902], [3.635, 10.407, 20.415], [3.636, 3.395, 20.406], [3.674, 5.141, 22.366], [10.301, 1.656, 20.898], [1.234, 1.656, 22.428], [1.231, 5.156, 22.424], [7.632, 10.406, 21.994], [8.865, 8.39, 15.173], [4.806, 7.093, 16.808], [0.913, 3.406, 20.607], [2.385, 10.402, 22.003], [6.485, 8.651, 22.417], [0.914, 10.403, 20.62], [8.225, 3.536, 17.595], [0.676, 5.265, 16.857], [6.479, 5.155, 22.415], [4.124, 9.087, 13.91], [8.921, 5.162, 22.356], [1.066, 1.982, 17.226], [5.947, 1.597, 16.8], [3.802, 4.562, 16.118], [7.094, 10.444, 16.866], [2.384, 6.898, 21.996], [8.794, 6.971, 18.348], [2.352, 8.836, 18.562], [5.044, 1.655, 20.895], [1.924, 6.751, 17.192], [6.482, 1.661, 22.418], [10.169, 1.36, 18.517], [10.082, 8.587, 18.781], [5.052, 8.65, 20.893], [3.384, 0.041, 18.299], [6.16, 10.405, 20.609], [9.523, 9.786, 16.588], [2.384, 3.402, 21.994], [6.166, 6.9, 20.595], [5.906, 3.594, 17.455], [6.217, 9.551, 14.354], [5.36, 4.085, 13.119], [2.836, 2.971, 10.579], [10.471, 3.45, 14.049], [7.544, 2.759, 15.796], [7.444, 1.722, 13.972], [4.842, 9.568, 11.49], [3.488, 0.751, 14.867], [1.899, 0.165, 16.639], [10.536, 9.237, 14.233], [7.515, 8.518, 18.448], [0.897, 8.754, 17.049], [7.341, 7.331, 10.817], [3.787, 3.374, 13.802], [6.217, 5.55, 14.438], [9.658, 6.439, 12.173]]}, "run_times": ["melt and quench of 2 cells with the learned potential PET-MAD, 64 runs (160 atoms): 1,886 to 5,383 s each on 4 vCPUs (AMD EPYC, Intel Xeon).", "r²SCAN relaxation, 128 runs (160 atoms): 102 to 1,441 s each on 16 vCPUs (AMD EPYC, Intel Xeon).", "HSE06 single point, 4 runs (160 atoms): 375 to 519 s each on 16 vCPUs (AMD EPYC)."]}